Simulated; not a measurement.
{"series": "Mn in place of Ni at the grain boundaries of NiAl (CsCl type)", "what_changes": "the boundary", "about": "These values are gathered from the members' own records, and the series may have further members that aren't given here. A pair of members is compared in the methods that have both. The methods disagree on it if two put it in opposite orders, each by more than any stated margin, and it's otherwise too close to tell if one is within that margin. Signs are counted likewise. A percentage is null where the mean size is within the margin. Agreement between methods doesn't show that they're right.", "quantities": [{"quantity": "segregation energy, in eV: the guest's lowest form at the boundary less its lowest in the bulk, so negative where it's bound", "methods_and_checks": ["r²SCAN relaxations, from a learned potential's search, with the other methods as single points on those structures, scaled to their own lattices. They're at 0 K, with one guest in a small periodic cell. A guest is kept to its named sort of site, in the bulk too, though it may prefer another. In our tests on 6 cases in conducting compounds, twice the area moved the lowest segregation energy by 0.03 eV on average (3% of the mean size, and at most 0.05 eV), and the change in the work of separation by 0.02 eV on average (2% of the mean size, and at most 0.03 eV). Harder searches on other potentials found a form over 0.05 eV lower, in the bulk or at the boundary, in 1 of 20 random cases, and on the faces in 1 of 20. The wider cells were of NiAl, RuAl and TiN, the searches were in those, ZrN and TaN, and neither had a silicide or an antisite. Too few measurements could be compared to pass or fail our segregation energies in conducting compounds. Against the only one, a loosely measured free energy in NiAl, r²SCAN bound the guest too strongly, by 438% of the measured size."], "members": [{"member": "Σ3 (112)[1-10] symmetric tilt boundary", "r²SCAN": -0.33, "PBEsol": -0.23, "RPBE": -0.25}, {"member": "Σ3 (111)[1-10] symmetric tilt boundary", "r²SCAN": -0.41, "PBEsol": -0.28, "RPBE": -0.3}, {"member": "Σ7 (321)[-111] symmetric tilt boundary", "r²SCAN": -0.56}, {"member": "Σ5 (210)[001] symmetric tilt boundary", "r²SCAN": -0.54, "PBEsol": -0.2, "RPBE": -0.32}, {"member": "Σ9 (221)[1-10] symmetric tilt boundary", "r²SCAN": -0.57, "PBEsol": -0.38, "RPBE": -0.43}, {"member": "Σ5 (310)[001] symmetric tilt boundary", "r²SCAN": -0.69, "PBEsol": -0.43, "RPBE": -0.5}]}, {"quantity": "change in the ideal work of separation, in eV for each guest, when the boundary is parted into two free faces, with the guest in its lowest form on or just under either face", "methods_and_checks": ["r²SCAN relaxations, from a learned potential's search, with the other methods as single points on those structures, scaled to their own lattices. They're at 0 K, with one guest in a small periodic cell. A guest is kept to its named sort of site, in the bulk too, though it may prefer another. In our tests on 6 cases in conducting compounds, twice the area moved the lowest segregation energy by 0.03 eV on average (3% of the mean size, and at most 0.05 eV), and the change in the work of separation by 0.02 eV on average (2% of the mean size, and at most 0.03 eV). Harder searches on other potentials found a form over 0.05 eV lower, in the bulk or at the boundary, in 1 of 20 random cases, and on the faces in 1 of 20. The wider cells were of NiAl, RuAl and TiN, the searches were in those, ZrN and TaN, and neither had a silicide or an antisite. Too few measurements could be compared to pass or fail our changes to cohesion in conducting compounds. r²SCAN had the right sign for 0 of 2 guests that mechanical tests find to strengthen NiAl's boundaries, or for 2 of 2 with the guest left where the cut finds it. No other compound was checked."], "members": [{"member": "Σ3 (112)[1-10] symmetric tilt boundary", "r²SCAN": -0.59, "PBEsol": 0.06}, {"member": "Σ3 (111)[1-10] symmetric tilt boundary", "note": "So its faces are metastable, and the value of a guest that disturbs them is unsure by up to about 0.7 eV.", "r²SCAN": -0.94, "RPBE": -0.44}, {"member": "Σ7 (321)[-111] symmetric tilt boundary"}, {"member": "Σ5 (210)[001] symmetric tilt boundary", "note": "In r²SCAN, on the faces, the cell without the guest is magnetic, which may be an artefact.", "r²SCAN": -0.9, "PBEsol": -0.49, "RPBE": -0.52}, {"member": "Σ9 (221)[1-10] symmetric tilt boundary", "r²SCAN": -0.59, "PBEsol": -0.08, "RPBE": -0.18}, {"member": "Σ5 (310)[001] symmetric tilt boundary", "note": "In r²SCAN, on the faces, the cell without the guest is magnetic, which may be an artefact.", "r²SCAN": -0.69, "PBEsol": -0.22, "RPBE": -0.3}]}]}